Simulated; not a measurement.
{"formula": "Sr2ZnIrO6", "space_group": "I4/m", "property": "altermagnetism and spin splitting", "method": {"name": "r²SCAN", "program": "dft", "known_error": "Its classing of a given order agreed with a second analysis for all 137 antiferromagnets in our tests, so it is as sure as the calculated order and structure."}, "notes": ["The values leave out spin–orbit coupling.", "The remaining notes are on the crystal's structure and ground state.", "The magnetic orders were compared without spin–orbit coupling, which is strong on Ir, and can change which is lowest.", "r²SCAN can choose the wrong magnetic order, or give one to a crystal that really has none."], "caution": "The crystal's structure or ground state is in some doubt; see the notes after the results.", "values": {"is_altermagnet": false, "largest_spin_moment_within_a_sphere_μB": 1.14}, "structure": {"cell": {"a": 5.543, "c": 8.038}, "sites": [["Sr", "4d", 0, 0.5, 0.25], ["Zn", "2a", 0, 0, 0], ["Ir", "2b", 0, 0, 0.5], ["O", "4e", 0, 0, 0.2597], ["O", "8h", 0.2147, 0.3015, 0]], "relaxed_in": "r²SCAN", "starting_structure": "a calculated one from the Open Quantum Materials Database"}, "ground_state": {"method": "r²SCAN", "program": "dft", "energy_above_hull_meV_per_atom": 0, "magnetic_order": "antiferromagnetic"}, "notes_on_the_results": {"notes": ["In the calculated order, spins are parallel out to 5.54 Å, and opposed in all of the Ir–Ir pairs at 5.61 Å and in none at 7.84 Å. The real crystal's pattern can be another.", "It isn't an altermagnet, since a translation takes one spin's atoms to the other's, which makes the two spins' bands the same at every k-point. None of the orders that were searched is one.", "The remaining notes are on the crystal's structure and ground state.", "Without a U, the gap in r²SCAN of a compound with moments on an open d shell can be several times too narrow."]}}